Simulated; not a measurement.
{"formula": "Sr2LaPd", "space_group": "Cmcm", "property": "orbital make-up of the electronic states", "method": {"name": "r²SCAN, with Löwdin's projections of the states", "program": "our DFT code", "known_error": "In our tests on 61 crystals, our DFT code and VASP agreed within 0.05 eV on a centre and 1 point on a share nine times in ten, but another choice of orbitals often changes a share by 10 to 60% of itself, and typically moves a centre by 0.1 eV, or by 0.3 for an early metal's d and 0.7 for a metal's p."}, "notes": ["Our DFT code projects the states on free atoms' orbitals, made orthogonal by Löwdin's method, and our own script averages over energy, so counts and shares are approximate.", "A shell's centre is the mean energy of the middle 80% of its filled states, over all its element's atoms, and its marks are the means around their 10% and 90% points. Its count includes its share of the bonds, so a formally empty shell has one too.", "Energies are from the Fermi level, and states are counted down to −12 eV, or −17 for La 5d. A shell may have gaps between its marks, so its centre is a mean and needn't be a level. Weight in a distant band can pull a mark far out, and the centre too.", "Densities of states are of both spins, and are converged to about 5%, except beside narrow peaks and in dips. Those at the Fermi level are averaged over about 0.1 eV, so beside a steep edge they take in its tail.", "The rest of the states lies in shells that aren't named, such as most elements' outer s, or in no orbital, as between the atoms. Most metals' empty p shells aren't projected on, so their neighbours' counts and shares take in part of that weight.", "The empty d shell of Sr is projected on for the shares, and not for the counts.", "The d shells of Sr and La are wide enough to take in part of the neighbours' states, so their weight in the filled states and at the Fermi level can be too high.", "The f shell of La is empty in the free atom, so its count is mixed in from other states, and its weight in the filled states and at the Fermi level depends much on the projection.", "The remaining notes are on the crystal's structure and ground state.", "r²SCAN can give a metal moments that are too large, or that the real one lacks, and can choose the wrong order."], "caution": "The crystal's structure or ground state is in some doubt; see the notes after the results.", "values": {"filled_shells": {"La 5d": {"electrons_per_atom": 2.5, "centre_eV": -1.28, "lower_mark_eV": -3.5, "upper_mark_eV": -0.2}, "La 4f": {"electrons_per_atom": 0.1, "centre_eV": -2.34, "lower_mark_eV": -3.7, "upper_mark_eV": -0.2}, "Pd 4d": {"electrons_per_atom": 9.4, "centre_eV": -3.34, "lower_mark_eV": -3.7, "upper_mark_eV": -3.1}}, "states_at_the_fermi_level_per_eV_per_atom": 0.79, "mean_states_per_eV_per_atom_in_ranges_from_the_fermi_level": {"−1.5 to 0 eV": 0.71, "−0.3 to 0 eV": 0.83, "0 to 0.3 eV": 1.11, "0 to 1.5 eV": 1.44}, "shares_at_the_fermi_level_percent": {"La 5d": 40, "Sr 4d": 36, "Pd 4d": 3, "La 4f": 2, "the rest": 19}, "states_at_the_fermi_level_per_eV_per_atom_of_its_element": {"Sr 4d": 0.57, "La 5d": 1.26, "La 4f": 0.078, "Pd 4d": 0.089}}, "structure": {"cell": {"a": 4.098, "b": 13.791, "c": 10.731}, "sites": [["Sr", "8f", 0, 0.1406, 0.0732], ["La", "4c", 0, 0.4069, 0.25], ["Pd", "4c", 0, 0.766, 0.25]], "relaxed_in": "r²SCAN", "starting_structure": "a guess, made by putting other elements into another crystal's structure, and relaxing or resizing it with learned potentials"}, "ground_state": {"method": "r²SCAN", "program": "our DFT code", "energy_above_hull_meV_per_atom": 87, "magnetic_order": "ferromagnetic", "kind_of_order_is_decided_in_this_method": false}, "notes_on_the_results": {"notes": ["Within 1.5 eV of the Fermi level the density of states, per eV and atom and averaged over about 0.1 eV, is highest (2.14) at the upper end of that range. Within 1.5 eV of the Fermi level it is lowest (0.55) at the lower end of that range.", "The remaining notes are on the crystal's structure and ground state.", "Another structure of this formula, one from Alexandria in space group P4/nmm, lies 53 meV per atom below the crystal."]}, "run_times": {"this_property": ["Our DFT code, r²SCAN single point with density of states, 2 runs (8 atoms, 324 k-points, 1,734-point k-mesh for the density of states, spin-polarised): 2.6 to 3.3 min each on 16 vCPUs (Intel Xeon).", "Of these, the runs added for the analysis of the shells (methods run: r²SCAN) used 42 vCPU-minutes.", "Of these, the runs added for the analysis of the Fermi level (methods run: r²SCAN) used 53 vCPU-minutes.", "A calculation may also rest on runs that weren't added for it."]}}